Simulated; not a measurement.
{"formula": "Ba2ErNbO6", "space_group": "Fm-3m", "property": "phonon spectrum", "method": {"name": "harmonic phonons by finite displacements in r²SCAN", "program": "Our DFT code for the forces and phonopy 4.13 for the interpolation, with our own scripts for the force constants and sums", "known_error": "In our tests of r²SCAN, 11 of 136 crystals with a measured structure had an imaginary mode, and in 7 crystals whose lowest mode was at 20i to 73i cm⁻¹, VASP's lay within 9 cm⁻¹ of it."}, "notes": ["The force constants are from frozen waves at 8 distinct wavevectors, on a superlattice that is at least 23 Å across.", "The LO–TO splitting is from Born charges and ε∞ found by perturbation theory in our DFT code with r²SCAN.", "The zone's boundary is listed only where a wave doubles the cell.", "The dispersion's lines are in the reciprocal axes of the conventional cell, and run from Γ up to the wave that doubles the primitive cell. At ζ = 0 the longitudinal modes have their shift for that direction.", "A negative frequency is an imaginary one.", "Our tests of these vibrations against measurement had no crystal with a partly filled 4f shell in the core.", "The remaining notes are on the crystal's structure and ground state.", "Er is calculated as trivalent, with its 4f electrons held in the core, so their moment and levels are left out. Its PAW file is pslibrary's, regenerated with an added f projector that was set by agreement with VASP.", "The gap in r²SCAN is usually too narrow, but the 4f levels that are left out, above all Pr's and Tb's, can really lie inside a wide gap, and make the real one narrower still."], "caution": "Some of these results are doubtful; see the notes after them.", "structure": {"cell": {"a": 8.419}, "sites": [["Ba", "8c", 0.25, 0.25, 0.25], ["Er", "4a", 0, 0, 0], ["Nb", "4b", 0.5, 0.5, 0.5], ["O", "24e", 0.2629, 0, 0]], "relaxed_in": "r²SCAN", "starting_structure": "a calculated one from the Materials Project"}, "values": {"has_imaginary_modes": true, "most_imaginary_frequency_cm-1": -58, "most_imaginary_at": "Γ", "highest_frequency_cm-1": 812, "optical_frequencies_at_gamma_cm-1": [-58, -58, -58, 96, 96, 96, 97, 97, 97, 170, 170, 170, 187, 187, 187, 293, 293, 293, 378, 378, 378, 521, 521, 521, 556, 556, 812], "frequencies_at_zone_boundary_cm-1": {"X": [52, 74, 74, 77, 77, 77, 100, 100, 115, 131, 180, 180, 199, 203, 203, 213, 213, 225, 326, 326, 336, 336, 416, 416, 508, 508, 511, 563, 715, 792], "L": [77, 77, 77, 77, 80, 89, 111, 119, 119, 143, 143, 155, 173, 176, 176, 210, 248, 248, 311, 311, 347, 347, 404, 405, 537, 537, 544, 544, 748, 781]}, "dispersion_cm-1": {"(ζ, 0, 0)": {"ζ = 0": [-58, -58, -58, 0, 0, 0, 96, 96, 97, 97, 97, 121, 170, 170, 187, 187, 187, 250, 293, 293, 378, 378, 378, 387, 521, 521, 556, 556, 702, 812], "ζ = 1/2": [-17, 54, 54, 85, 85, 88, 103, 104, 104, 114, 114, 148, 178, 178, 205, 208, 213, 213, 303, 303, 363, 363, 398, 405, 515, 515, 540, 559, 715, 801], "ζ = 1": [52, 74, 74, 77, 77, 77, 100, 100, 115, 131, 180, 180, 199, 203, 203, 213, 213, 225, 326, 326, 336, 336, 416, 416, 508, 508, 511, 563, 715, 792]}, "(ζ, ζ, 0)": {"ζ = 0": [-58, -58, -58, 0, 0, 0, 96, 96, 97, 97, 97, 121, 170, 170, 187, 187, 187, 250, 293, 293, 378, 378, 378, 387, 521, 521, 556, 556, 702, 812], "ζ = 1/2": [67, 68, 77, 82, 87, 98, 109, 111, 117, 129, 144, 155, 161, 198, 200, 206, 229, 253, 302, 308, 347, 355, 404, 409, 512, 534, 547, 551, 733, 788], "ζ = 1": [52, 74, 74, 77, 77, 77, 100, 100, 115, 131, 180, 180, 199, 203, 203, 213, 213, 225, 326, 326, 336, 336, 416, 416, 508, 508, 511, 563, 715, 792]}, "(ζ, ζ, ζ)": {"ζ = 0": [-58, -58, -58, 0, 0, 0, 96, 96, 97, 97, 97, 121, 170, 170, 187, 187, 187, 250, 293, 293, 378, 378, 378, 387, 521, 521, 556, 556, 702, 812], "ζ = 1/4": [53, 53, 54, 76, 76, 83, 91, 91, 95, 115, 115, 121, 177, 178, 178, 222, 222, 239, 294, 294, 367, 367, 390, 398, 527, 527, 552, 552, 719, 802], "ζ = 1/2": [77, 77, 77, 77, 80, 89, 111, 119, 119, 143, 143, 155, 173, 176, 176, 210, 248, 248, 311, 311, 347, 347, 404, 405, 537, 537, 544, 544, 748, 781]}}, "density_of_states": {"bin_width_cm-1": 50, "percent_of_modes": [1, 21, 13, 13, 10, 2, 10, 4, 6, 0, 10, 3, 0, 0, 3, 3, 0], "percent_imaginary": 0.3}, "mean_frequency_cm-1": null, "zero_point_energy_meV_per_atom": null, "vibrational_entropy_J_per_K_mol_atoms": null, "isochoric_heat_capacity_J_per_K_mol_atoms": null}, "ground_state": {"method": "r²SCAN", "program": "our DFT code", "energy_above_hull_meV_per_atom": 0, "magnetic_order_without_4f_moments": "none"}, "notes_on_the_results": {"notes": ["There are imaginary modes at 2 of the 8 wavevectors that were calculated. The lowest calculated mode is 58i cm⁻¹ at Γ. It has 100% of its kinetic energy on O. O moves furthest. So the crystal would distort at 0 K, unless zero-point motion prevents it. Heat can make such a structure stable, which harmonic phonons can't show.", "The optical frequencies at Γ are without the shift of the longitudinal modes, which takes none above the highest.", "The sums over the modes don't count as values, since they need every mode to be real. With every imaginary mode, which is 0.3% of all, taken as a real one of the same size, the sums over the zone give a mean frequency of 274 cm⁻¹, a zero-point energy of 51.0 meV per atom, and at 298 K an entropy of 27.1 and a heat capacity of 20.8 J/(K·mol of atoms). The lowest gap in the spectrum runs from 258 to 290 cm⁻¹."]}, "run_times": {"this_property": ["Our DFT code, r²SCAN single point, 13 runs: from 9 s (10 atoms, 4×4×4 k-mesh) to 46 s (20 atoms, 32 k-points) on 4 vCPUs (AMD EPYC), summing to 7.2 min.", "Our DFT code, r²SCAN single point, 25 runs (40 atoms, 16 k-points): 20 to 34 s each on 16 vCPUs (AMD EPYC), summing to 11 min.", "Our DFT code, r²SCAN DFPT permittivity and Born charges with their ground state (10 atoms, 4×4×4 k-mesh, 4×4×4 k-mesh for the field's response in a reduced basis, 8×8×8 k-mesh for the sum of the electric susceptibility): 87 s on 4 vCPUs (AMD EPYC).", "phonopy, phonon spectrum and thermal properties from given force constants (10 atoms): 2 s on 4 vCPUs (AMD EPYC).", "phonopy, phonon density of states from given force constants (10 atoms): 4 s on 4 vCPUs (AMD EPYC).", "phonopy, phonon dispersion from given force constants (10 atoms): 3 s on 4 vCPUs (AMD EPYC).", "Together these used 3.6 vCPU-hours."]}}